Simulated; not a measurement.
{"formula": "GdNi", "space_group": "Cmcm", "property": "relaxed structure and ground state", "method": {"name": "r²SCAN0", "program": "dft", "in_general": "The crystal is relaxed with density functional theory in a plane-wave PAW code, using r²SCAN0, a hybrid of r²SCAN with a quarter of exact exchange, with spin. DFT starts from a learned potential's guess (PET-MAD or PET-OMat) where that lies near the starting structure, and from the starting structure too where the guess goes far. A few collinear magnetic orders are tried wherever a moment survives, and the relaxation keeps the starting symmetry unless such an order lowers it. All this is at 0 K, for perfectly ordered crystals, without zero-point energy, spin–orbit coupling, a Hubbard U or long-range dispersion forces. Here r²SCAN relaxes each crystal first and searches its magnetic orders. r²SCAN0 then relaxes it again on a coarser k-mesh, and its energy is corrected to the usual mesh by the change that r²SCAN shows between the two. In HSE06, where we tested it, that leaves an error of about 2 meV per atom in an insulator, and up to 20 in a metal. Where both functionals give a crystal no moments and a gap of over 0.15 eV, and r²SCAN shows that the coarser mesh displaces its structure, that is corrected in the same way.", "caveats": ["Elemental Ni's magnetic order and energy are in doubt, since its d orbitals have several states. In our tests in HSE06, a ferromagnet of lower symmetry lay 0.05 eV per atom below the cubic one that was compared.", "In a magnetic alloy or element, r²SCAN0 has several states of the d orbitals, and one of lower symmetry may lie below this one. In our tests in HSE06 one did in four of eight such metals, by 0.04 to 0.21 eV per atom."]}, "notes": ["In a magnetic alloy or element, r²SCAN0 has several states of the d orbitals, and one of lower symmetry may lie below this one. In our tests in HSE06 one did in four of eight such metals, by 0.04 to 0.21 eV per atom.", "r²SCAN0 began from r²SCAN's result, and ran on a coarser k-mesh. Its energy is corrected to the usual mesh by the change that r²SCAN shows between the two, which in a metal leaves it uncertain by 5 to 20 meV per atom.", "Elemental Ni's magnetic order and energy are in doubt, since its d orbitals have several states. In our tests in HSE06, a ferromagnet of lower symmetry lay 0.05 eV per atom below the cubic one that was compared."], "values": {"volume_Å3_per_atom": 20.49, "density_g_per_cm3": 8.75, "formation_energy_eV_per_atom": -0.175, "band_gap_eV": 0.0, "magnetic_order": "antiferromagnetic", "net_spin_moment_μB_per_formula_unit": 0.0, "largest_atomic_spin_moment_μB": 7.21}, "structure": {"cell": {"a": 3.657, "b": 10.279, "c": 4.36}, "sites": [["Gd", "4c", 0, 0.1388, 0.25], ["Ni", "4c", 0, 0.4246, 0.25]], "relaxed_in": "r²SCAN0", "starting_structure": "a measured one from the Crystallography Open Database", "before_relaxation": {"space_group": "Cmcm", "cell": {"a": 3.778, "b": 10.365, "c": 4.221}, "sites": [["Gd", "4c", 0, 0.14, 0.25], ["Ni", "4c", 0, 0.428, 0.25]]}}, "measured": ["Measured at an unlisted temperature: a = 3.778 Å, b = 10.365 Å and c = 4.221 Å (Blanco et al., Journal of Physics: Condensed Matter 4, 8233, 1992; COD 1539780). The relaxed volume is 0.8% smaller. In the measured cell, the relaxed fractional coordinates put every atom within 0.04 Å of its measured place."], "notes_on_the_results": {"notes": ["Relaxed GdNi: space group Cmcm, 4 atoms in the primitive cell, 20.49 Å³ per atom, 8.75 g/cm³", "Neighbours: Gd has 7 Ni (2 at 2.86, 4 at 2.92 and 1 at 2.94 Å) and 8 Gd (2 at 3.59, 4 at 3.65 and 2 at 3.66 Å). Ni has 2 Ni at 2.67 Å and 7 Gd (2 at 2.86, 4 at 2.92 and 1 at 2.94 Å).", "Formation energy: −0.175 eV per atom, from hcp Gd (space group P6_3/mmc, antiferromagnetic in the lowest state that our search found in r²SCAN0, unlike the real metal) and fcc Ni (space group Fm-3m, antiferromagnetic in the lowest state that our search found in r²SCAN0, unlike the real metal).", "Magnetism: antiferromagnetic, with no net moment. Ni spins are parallel out to 2.67 Å, and opposed in all of the Ni–Ni pairs at 3.66 Å and in none at 4.36 Å. Gd spins are opposed in all of the Gd–Gd pairs at 3.59 Å and in 2/3 at 3.65 Å. The spins form alternating (110) layers, 1.0 to 1.2 Å apart. The moments within atomic spheres, whose radii are about 0.4 of each atom's shortest bond and so grow with it, are Gd ±7.21, Ni ±0.51 μB. r²SCAN puts a state with other moments lower, but this is the lowest that r²SCAN0 reached. Another order with opposed spins, which has a net moment, lies within 1 meV per Gd or Ni atom of this one, which is too little to rank them. In r²SCAN itself, the best order with opposed spins lies 9.1 meV per Gd above parallel spins.", "This order strains the crystal by up to 0.6% and shifts atoms by up to 0.04 Å, which is averaged out in the structure above.", "r²SCAN had relaxed the crystal to 20.36 Å³ per atom.", "Band gap (r²SCAN0): none, so it is a metal."]}, "run_times": {"this_calculation": ["r²SCAN single point, 11 runs (spin-polarised): from 4 s (4 atoms, 120 k-points) to 20 s (8 atoms, 144 k-points) on 4 vCPUs, summing to 2.7 min.", "r²SCAN single point, 9 runs (spin-polarised): from 8 s (8 atoms, 270 k-points, light settings) to 38 s (8 atoms, 1,280 k-points) on 16 vCPUs, summing to 2.5 min.", "r²SCAN relaxation, 2 runs (4 atoms, spin-polarised, 6 steps): 31 s (480 k-points) and 92 s (2,560 k-points) on 4 vCPUs (Intel Xeon 6975P-C).", "r²SCAN relaxation (8 atoms, 240 k-points, spin-polarised, 5 steps): 12 s on 16 vCPUs (AMD EPYC).", "r²SCAN0 single point, 4 runs (spin-polarised): from 5.8 min (4 atoms, 288 k-points) to 34 min (8 atoms, 144 k-points) on 16 vCPUs (Intel Xeon), summing to 79 min.", "PBEsol+U single point, 4 runs (spin-polarised): from 4 s (4 atoms, 36 k-points) to 6 s (8 atoms, 18 k-points) on 4 vCPUs (Intel Xeon), summing to 20 s.", "PBEsol+U search for the lowest filling of the orbitals, 2 runs (spin-polarised, light settings): 7 s (4 atoms, 36 k-points) and 36 s (8 atoms, 18 k-points) on 4 vCPUs (Intel Xeon).", "r²SCAN0 relaxation, 2 runs (spin-polarised): 24 min (4 atoms, 288 k-points, 8 steps) and 1.8 h (8 atoms, 144 k-points, 7 steps) on 16 vCPUs (Intel Xeon).", "Together these used 58 vCPU-hours."]}}